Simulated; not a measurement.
{"formula": "RuP2", "space_group": "Pnnm", "property": "formation and cohesive energy", "units": {"formation energy": "eV per atom", "cohesive energy": "eV per atom"}, "notes": ["The measured volume is a single paper's, mostly at room temperature, and other papers' can differ from it by 1 or 2%.", "These energies are for 0 K, without zero-point motion, and without spin–orbit coupling unless their method names it.", "The starting structure is a measured one from the Crystallography Open Database, with 6 atoms in the primitive cell.", "A method without structure_from relaxed the crystal itself. Its time sums all of its runs on this crystal, with any search of magnetic orders. A method with structure_from starts from that ground state, whose runs its time leaves out, and so does one with relaxed_again_from, which then relaxes the crystal by its own method. Runs on elements and free atoms, which many crystals share, are mostly left out too. Machines differ, so like runs' times can differ severalfold. K-points are counted before symmetry."], "calculated": {"the local density approximation": [{"method": "LDA", "program": "our DFT code", "notes": ["Its PAW files were made for PBE, and in tests two programs' LDA formation energies typically differed by 0.01 eV per atom, and by 0.02 in oxides."], "values": {"formation energy": -0.719}, "volume_above_measured_percent": -2.4, "vCPU_hours": 0.044, "longest_run": "Our DFT code, LDA relaxation (6 atoms, 224 k-points, 6 steps): 8 s on 4 vCPUs (Intel Xeon)"}], "GGAs": [{"method": "AM05", "program": "VASP 6.6.1", "values": {"formation energy": -0.698}, "volume_above_measured_percent": -1.7}, {"method": "BLYP", "program": "our DFT code", "values": {"formation energy": -0.493}, "volume_above_measured_percent": 8.1, "vCPU_hours": 0.069, "longest_run": "Our DFT code, BLYP relaxation (6 atoms, 216 k-points, 7 steps): 11 s on 4 vCPUs (Intel Xeon)"}, {"method": "PBE", "program": "VASP 6.6.1", "values": {"formation energy": -0.633}, "volume_above_measured_percent": 2.0}, {"method": "PBE", "program": "our DFT code", "values": {"formation energy": -0.635}, "volume_above_measured_percent": 2.0, "vCPU_hours": 0.071, "longest_run": "Our DFT code, PBE single point with band energies (6 atoms, 270 k-points, bands at 248 k-points): 10 s on 4 vCPUs (Intel Xeon)"}, {"method": "PBEsol", "program": "our DFT code", "values": {"formation energy": -0.704}, "volume_above_measured_percent": -1.0, "vCPU_hours": 0.052, "longest_run": "Our DFT code, PBEsol relaxation (6 atoms, 216 k-points, 7 steps): 9 s on 4 vCPUs (Intel Xeon)"}, {"method": "PBEsol", "program": "VASP 6.6.1", "values": {"formation energy": -0.701}, "volume_above_measured_percent": -1.0}, {"method": "revPBE", "program": "our DFT code", "values": {"formation energy": -0.59}, "volume_above_measured_percent": 3.0, "vCPU_hours": 0.052, "longest_run": "Our DFT code, revPBE single point with band energies (6 atoms, 270 k-points, bands at 248 k-points): 9 s on 4 vCPUs (Intel Xeon)"}, {"method": "RPBE", "program": "our DFT code", "values": {"formation energy": -0.574}, "volume_above_measured_percent": 3.4, "vCPU_hours": 0.056, "longest_run": "Our DFT code, RPBE single point with band energies (6 atoms, 270 k-points, bands at 248 k-points): 10 s on 4 vCPUs (Intel Xeon)"}], "GGAs with dispersion forces": [{"method": "BEEF-vdW", "program": "VASP 6.6.1", "values": {"formation energy": -0.571}, "volume_above_measured_percent": 2.5}, {"method": "optB86b-vdW", "program": "VASP 6.6.1", "values": {"formation energy": -0.637}, "volume_above_measured_percent": 1.3}, {"method": "optB88-vdW", "program": "VASP 6.6.1", "values": {"formation energy": -0.6}, "volume_above_measured_percent": 3.4}, {"method": "PBE+D3", "program": "our DFT code", "values": {"formation energy": -0.705}, "volume_above_measured_percent": -1.0, "vCPU_hours": 0.05, "longest_run": "Our DFT code, PBE+D3 single point with band energies (6 atoms, 270 k-points, bands at 258 k-points): 10 s on 4 vCPUs (Intel Xeon)"}, {"method": "rev-vdW-DF2", "program": "VASP 6.6.1", "values": {"formation energy": -0.639}, "volume_above_measured_percent": 1.4}, {"method": "revPBE+D3", "program": "our DFT code", "values": {"formation energy": -0.741}, "volume_above_measured_percent": -2.9, "vCPU_hours": 0.047, "longest_run": "Our DFT code, revPBE+D3 relaxation (6 atoms, 216 k-points, 6 steps): 9 s on 4 vCPUs (Intel Xeon)"}, {"method": "rVV10", "program": "VASP 6.6.1", "values": {"formation energy": -0.549}, "volume_above_measured_percent": 5.4}, {"method": "vdW-DF-cx", "program": "VASP 6.6.1", "values": {"formation energy": -0.661}, "volume_above_measured_percent": 0.1}, {"method": "vdW-DF2", "program": "VASP 6.6.1", "values": {"formation energy": -0.445}, "volume_above_measured_percent": 11.7}, {"method": "vdW-DF3-opt2", "program": "VASP 6.6.1", "values": {"formation energy": -0.645}, "volume_above_measured_percent": 1.2}], "meta-GGAs": [{"method": "LAK", "program": "VASP 6.6.1", "values": {"formation energy": -0.605}, "volume_above_measured_percent": 3.6}, {"method": "MS2", "program": "VASP 6.6.1", "values": {"formation energy": -0.614}, "volume_above_measured_percent": 0.2}, {"method": "OFR2", "program": "VASP 6.6.1", "notes": ["In our tests this functional took one or more elements, which it isn't run on, to energies that seem too low by over 0.1 eV per atom. A compound could do the same."], "values": {"formation energy": -0.655}, "volume_above_measured_percent": 0.5}, {"method": "revTPSS", "program": "VASP 6.6.1", "notes": ["In our tests this functional took one or more elements, which it isn't run on, to energies that seem too low by over 0.1 eV per atom. A compound could do the same."], "values": {"formation energy": -0.611}, "volume_above_measured_percent": -0.6}, {"method": "r²SCAN", "program": "our DFT code", "values": {"formation energy": -0.69, "cohesive energy": 5.05}, "volume_above_measured_percent": 1.0, "vCPU_hours": 0.061, "longest_run": "Our DFT code, r²SCAN relaxation (6 atoms, 216 k-points, 6 steps): 11 s on 4 vCPUs (Intel Xeon)"}, {"method": "r²SCAN", "program": "VASP 6.6.1", "values": {"formation energy": -0.686, "cohesive energy": 5.05}, "volume_above_measured_percent": 1.0}, {"method": "r²SCAN", "program": "ABINIT 10.8.3", "values": {"formation energy": -0.678}, "volume_above_measured_percent": 1.4}, {"method": "r²SCAN+D3", "program": "our DFT code", "values": {"formation energy": -0.725}, "volume_above_measured_percent": -0.3, "vCPU_hours": 0.063, "longest_run": "Our DFT code, r²SCAN+D3 relaxation (6 atoms, 216 k-points, 6 steps): 10 s on 4 vCPUs (Intel Xeon)"}, {"method": "r²SCAN+D4", "program": "our DFT code", "values": {"formation energy": -0.721}, "volume_above_measured_percent": 0.2, "vCPU_hours": 0.064, "longest_run": "Our DFT code, r²SCAN+D4 relaxation (6 atoms, 216 k-points, 6 steps): 11 s on 4 vCPUs (Intel Xeon)"}, {"method": "r²SCAN+rVV10", "program": "our DFT code", "values": {"formation energy": -0.701, "cohesive energy": 5.3}, "volume_above_measured_percent": 0.4, "vCPU_hours": 0.076, "longest_run": "Our DFT code, r²SCAN+rVV10 relaxation (6 atoms, 216 k-points, 7 steps): 12 s on 4 vCPUs (Intel Xeon)"}, {"method": "r²SCAN-L", "program": "VASP 6.6.1", "notes": ["In our tests this functional took one or more elements, which it isn't run on, to energies that seem too low by over 0.1 eV per atom. A compound could do the same."], "values": {"formation energy": -0.61}, "volume_above_measured_percent": 2.4}, {"method": "SCAN", "program": "VASP 6.6.1", "values": {"formation energy": -0.689}, "volume_above_measured_percent": -0.1}], "hybrid functionals": [{"method": "B3LYP", "program": "our DFT code", "values": {"formation energy": -0.681}, "volume_above_measured_percent": 4.0, "vCPU_hours": 0.59, "longest_run": "Our DFT code, B3LYP single point (6 atoms, 108 k-points, spin-polarised): 40 s on 16 vCPUs (Intel Xeon)"}, {"method": "HSE06", "program": "our DFT code", "values": {"formation energy": -0.829}, "volume_above_measured_percent": -1.1, "vCPU_hours": 0.53, "longest_run": "Our DFT code, HSE06 single point (6 atoms, 108 k-points, spin-polarised): 33 s on 16 vCPUs (Intel Xeon)"}, {"method": "HSE06", "program": "VASP 6.6.1", "values": {"formation energy": -0.823}, "volume_above_measured_percent": -1.2}, {"method": "HSE06+D3", "program": "our DFT code", "values": {"formation energy": -0.898}, "volume_above_measured_percent": -4.3, "vCPU_hours": 0.49, "longest_run": "Our DFT code, HSE06+D3 single point (6 atoms, 108 k-points, spin-polarised): 38 s on 16 vCPUs (Intel Xeon)"}, {"method": "HSEsol", "program": "our DFT code", "values": {"formation energy": -0.87}, "volume_above_measured_percent": -2.8, "vCPU_hours": 1.4, "longest_run": "Our DFT code, HSEsol relaxation (6 atoms, 108 k-points, 7 steps): 83 s on 16 vCPUs (Intel Xeon)"}, {"method": "PBE0", "program": "our DFT code", "values": {"formation energy": -0.85}, "volume_above_measured_percent": -1.1, "vCPU_hours": 0.79, "longest_run": "Our DFT code, PBE0 single point with band energies (6 atoms, 250 k-points, bands at 7 k-points): 48 s on 16 vCPUs (Intel Xeon)"}, {"method": "r²SCAN0", "program": "our DFT code", "values": {"formation energy": -0.891}, "volume_above_measured_percent": -1.5, "vCPU_hours": 0.64, "longest_run": "Our DFT code, r²SCAN0 single point (6 atoms, 108 k-points, spin-polarised): 35 s on 16 vCPUs (Intel Xeon)"}, {"method": "r²SCANh", "program": "our DFT code", "values": {"formation energy": -0.768}, "volume_above_measured_percent": -0.1, "vCPU_hours": 0.7, "longest_run": "Our DFT code, r²SCANh single point (6 atoms, 108 k-points, spin-polarised): 44 s on 16 vCPUs (Intel Xeon)"}]}, "notes_on_the_results": {"notes_on_several_methods": [{"methods": ["MS2", "OFR2", "revTPSS", "r²SCAN in our DFT code", "r²SCAN-L", "HSE06 in our DFT code"], "note": "Its formation energy is from hcp Ru (space group P6_3/mmc) and black P (space group Cmce; measured enthalpies usually start from red P or else from white P, which lies higher)."}]}}